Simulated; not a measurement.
{"formula": "Ru2Ge3", "space_group": "P-4c2", "property": "the gap and the moments in HISS, a hybrid with two range separations", "method": {"name": "a middle-range hybrid, starting from the crystal as relaxed in r²SCAN", "program": "dft", "run_in": "HISS", "in_general": "HISS has exact exchange only at middle range (Lucero et al., 2012). Spin–orbit coupling and zero-point motion are left out. Allowing for those, in our tests it usually beat HSE06 in main-group semiconductors above 1.5 eV (tetrahedral ones mostly within 0.3), copper and silver halides, and wide-gap ionic crystals, though there it stays too narrow. Narrower gaps were too wide, and transition-metal oxides' by up to 3 eV. The DFT code gives the levels and the moments, and our own scripts find the band edges among them.", "caveats": ["The authors of HISS fitted its three parameters partly to the band gaps of a small set of solids, and this crystal may have been among them."]}, "notes": ["The DFT code calculated the crystal as relaxed in r²SCAN, with no atom moved, in HISS, which has exact exchange only at middle range, on PBE: at most 36%, where two electrons are 0.8 Å apart, and none where they meet or are far apart."], "values": {"band_gap_by_HISS_in_eV": 0.9, "excess_of_the_least_direct_gap_over_the_band_gap_by_HISS_in_eV": 0.02}, "structure": {"cell": {"a": 5.736, "c": 9.278}, "sites": [["Ru", "2a", 0, 0, 0.25], ["Ru", "2d", 0.5, 0.5, 0], ["Ru", "4i", 0, 0.5, 0.1233], ["Ge", "4e", 0.3265, 0.3265, 0.25], ["Ge", "8j", 0.1517, 0.2823, 0.9143]], "relaxed_in": "r²SCAN", "starting_structure": "a calculated one from the Materials Project"}, "notes_on_the_results": {"notes": ["Band gap (HISS): 0.90 eV, indirect, from Γ to a point near k = (0, 0, 0.15). At their nearest, the two edges' k-points lie 0.10 Å⁻¹ apart. The least direct gap is 0.92 eV, at Γ. r²SCAN's own gap is 0.46 eV, and direct. Here k is in the reciprocal axes of the conventional cell."]}, "run_times": {"this_calculation": ["HISS single point with band energies (20 atoms, 75 k-points, bands at 4 k-points): 8.1 min on 16 vCPUs (AMD EPYC)."]}}